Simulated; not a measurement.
{"formula": "CaSi2O5", "space_group": "P-1", "property": "a calculation that gave no result", "of": {"calculation": "a search for hops in a learned potential", "settings": {"ion": "Ca", "by": "interstitial"}}, "method": {"name": "a search for hops in a learned potential, for the crystal as relaxed in r²SCAN", "program": "UPET 0.3.1, and the DFT code"}, "notes": ["The remaining notes are on the crystal's structure and ground state.", "The measured crystal that matches it was made under high pressure, and may be only metastable at normal pressure.", "The gap in r²SCAN is typically 20 to 30% too narrow, by our tests."], "structure": {"cell": {"a": 6.52, "b": 7.243, "c": 7.55, "alpha": 69.52, "beta": 81.62, "gamma": 84.79}, "sites": [["Ca", "2i", 0.113, 0.5291, 0.2134], ["Ca", "2i", 0.318, 0.9587, 0.3202], ["Si", "1a", 0, 0, 0], ["Si", "1h", 0.5, 0.5, 0.5], ["Si", "2i", 0.1581, 0.1841, 0.5785], ["Si", "2i", 0.3, 0.7468, 0.778], ["Si", "2i", 0.3739, 0.3015, 0.93], ["O", "2i", 0.025, 0.8477, 0.2417], ["O", "2i", 0.0696, 0.199, 0.387], ["O", "2i", 0.1204, 0.8054, 0.9339], ["O", "2i", 0.2167, 0.496, 0.9002], ["O", "2i", 0.2496, 0.3998, 0.5386], ["O", "2i", 0.2537, 0.1002, 0.9853], ["O", "2i", 0.3263, 0.9985, 0.6338], ["O", "2i", 0.3846, 0.6893, 0.5809], ["O", "2i", 0.4499, 0.6573, 0.2554], ["O", "2i", 0.4779, 0.2761, 0.1231]], "relaxed_in": "r²SCAN", "starting_structure": "a measured one from the Crystallography Open Database"}, "ground_state": {"method": "r²SCAN", "program": "dft", "energy_above_hull_meV_per_atom": 62, "magnetic_order": "none"}, "notes_on_the_results": {"notes": ["No barrier is given for interstitial Ca, since the search in the learned potential failed to reach the saddle of a hop that may decide the barrier, and a second search, in PET-OMat, gave no sound path either. So DFT had no sound path to calculate. The search ran in the learned potential PET-MAD, in a supercell of 64 atoms that repeats every 8.4 Å, with the crystal's lattice held. The interstitial and its saddles were then relaxed again in a cell of 320 atoms (15.1 Å), whose energies are given. The potential has no notion of charge. The interstitial can rest in several forms. Form A is at (0.33, 0.44, 0.22), with 6 O at 2.13 to 2.41 Å, 1 more O at 2.72 Å and 6 Si at 2.77 to 3.19 Å. Form B, which is 0.96 eV higher, is at (0.45, 0.02, 0.84), with 5 O at 2.07 to 2.29 Å, 1 more O at 2.43 Å and 4 Si at 2.62 to 3.00 Å. Form C, which is 1.27 eV higher, is at (0.07, 0.30, 0.13), with 5 O at 2.02 to 2.27 Å and 2 Si at 2.52 to 2.68 Å. Energies are counted from the interstitial's lowest form. The interstitial's lowest hops are one from form A to form B, of 4.10 Å, with its saddle at 1.45 eV (4.54 in the smaller cell); one from form A to form B, in which 2 atoms move, but not in step, by 4.06 and 1.79 Å, at 1.66 eV; one from form A to form C, in which 2 atoms move, but not in step, by 5.45 and 1.51 Å, at 1.66 eV; one from form A to form A, of 5.41 Å, at 1.70 eV (5.05 in the smaller cell); one from form A to form C, in which 2 atoms move together, by 4.06 and 2.87 Å, at 1.81 eV. Of 73 candidate hops, 14 were followed to a saddle. As the potential relaxes them, without DFT, the hops that it followed to a saddle cross the crystal along [1 −1 0] at 1.81 eV, which fails a check and may be far off. That figure doesn't count as a value. Halfway along, and roughly relaxed by the potential in the smaller cell, one hop whose saddle wasn't reached lies at 0.23 eV. The search broke down there, so that is no result. Its band had its highest image at 3.88 eV when given up, which is no result either. The search was then repeated with PET-OMat as the potential. As the potential relaxes them, without DFT, the hops that it followed to a saddle cross the crystal along c at 1.58 eV, which fails a check and may be far off. That figure doesn't count as a value. Halfway along, and roughly relaxed by the potential in the smaller cell, 3 hops whose saddles weren't reached lie at 0.03 eV (though its saddle is probably over 0.49), 0.12 eV and 0.38 eV (though its saddle is probably over 0.49). The search broke down there, so that is no result. 2 of their bands had their highest images at 19.23 eV and 33.79 eV when given up, which is no result either. Every barrier, place, length and energy here, but the perfect crystal's, comes from structures that the learned potential relaxed and DFT didn't. Fixed settings of the search for hops, unless a run says otherwise: BFGS relaxes the defect's forms to 0.015 eV/Å or for 150 steps, whichever comes first. Each hop is first relaxed halfway along, in up to 5 of the roomiest ways past the atoms in between. Only hops that may bear on a barrier, and a few more, get a band, by one of those ways. Another way gets one only if its middle lies below that band's top, so a lower way can be missed. A band starts with 5 to 9 images between its ends, and has springs of 1 eV/Å² and the improved tangent. FIRE moves it to 0.3 eV/Å or for 25 steps, and then, with its top image climbing and looser limits for the others, to 0.04 eV/Å or for 80 steps. A band that passes a resting place is split there. A top image that hasn't settled is then moved on its own, by BFGS. A hop is given up if its ends relax to other places, if over 0.12 eV/Å is left on its top image, or if an atom jumps over 2.2 Å between images. In a larger cell BFGS relaxes each form and saddle to 0.01 eV/Å or for 110 steps, with a saddle kept from moving along its band. Any band still running 120 minutes into the search is stopped, and so is any relaxation at 180 minutes. Within one search, any second potential only recalculates the energies, with no atom moved, and its figures aren't given here."]}, "run_times": {"this_calculation": ["The learned potential PET-MAD, relaxations and nudged elastic bands for an interstitial's hops, then single points of the smaller cell in PET-OMat (65 atoms, at least 14 paths, minima and saddles relaxed again with 321 atoms): 2.1 h on 16 vCPUs (AMD EPYC).", "The learned potential PET-OMat, relaxations and nudged elastic bands for an interstitial's hops, then single points of the smaller cell in PET-MAD (65 atoms, at least 30 paths, minima and saddles relaxed again with 321 atoms): 2.1 h on 16 vCPUs (AMD EPYC).", "Together these used 68 vCPU-hours."]}}